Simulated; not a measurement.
{"series": "Responses to fields and strains: Wurtzites with 4 Lu on cation sites, in a cell of 48 formula units, stress-free", "what_changes": "the host", "about": "These values are gathered from the members' own records, and the series may have further members that aren't given here. A pair of members is compared in the methods that have both. The methods disagree on it if two put it in opposite orders, each by more than any stated margin, and it's otherwise too close to tell if one is within that margin. Signs are counted likewise. A percentage is null where the mean size is within the margin. Agreement between methods doesn't show that they're right.", "quantities": [{"quantity": "the wurtzite phase's static permittivity along c", "methods_and_checks": [{"for": ["AlN", "Al0.75Sc0.25N", "Al0.67Sc0.33N", "Al0.83Sc0.17N"], "about": "DFT, for one domain at 0 K, from structures that the learned potential PET-MAD proposed. Each functional has its own relaxations. Against measurements, the static permittivity of stress-free cells in r²SCAN+rVV10 had errors of −35 to +15% (9 values) in AlN and its alloys."}, {"for": ["GaN", "Ga0.75Sc0.25N"], "about": "DFT, for one domain at 0 K, from structures that the learned potential PET-MAD proposed. Each functional has its own relaxations. Against measurements, the static permittivity of stress-free cells in r²SCAN+rVV10 had errors of +0 to +1% (2 values) in GaN."}], "members": [{"member": "AlN", "r²SCAN+rVV10": 9.93, "r²SCAN": 9.95, "PBEsol": 10.6, "LDA": 10.33, "HSE06": 9.94}, {"member": "GaN", "r²SCAN+rVV10": 11.11, "r²SCAN": 11.2, "PBEsol": 11.76, "LDA": 11.28, "HSE06": 10.88}, {"member": "Al0.75Sc0.25N", "r²SCAN+rVV10": 12.94, "r²SCAN": 12.95, "PBEsol": 13.86, "LDA": 13.65, "HSE06": 12.85}, {"member": "Al0.67Sc0.33N", "r²SCAN+rVV10": 13.67, "r²SCAN": 13.63, "PBEsol": 14.79, "LDA": 14.68, "HSE06": 13.5}, {"member": "Al0.83Sc0.17N", "r²SCAN+rVV10": 11.83, "r²SCAN": 11.85, "PBEsol": 12.64, "LDA": 12.4, "HSE06": 11.76}, {"member": "Ga0.75Sc0.25N", "r²SCAN+rVV10": 13.49, "r²SCAN": 13.51, "PBEsol": 14.26, "LDA": 13.91, "HSE06": 13.07}], "agreement": {"margin": 0.05, "all methods": {"on_each_member's_sign": {"agree": 6, "disagree": 0}, "on_each_pair's_order": {"agree": 15, "disagree": 0}}, "r²SCAN against r²SCAN+rVV10": {"on_each_member's_sign": {"agree": 6, "disagree": 0}, "on_each_pair's_order": {"agree": 15, "disagree": 0}, "mean_difference": 0.02, "mean_absolute_difference_as_percent_of_the_mean_size": 0.3, "mean_absolute_difference_in_changes_between_members_as_percent_of_their_mean_size": 2.5}, "PBEsol against r²SCAN+rVV10": {"on_each_member's_sign": {"agree": 6, "disagree": 0}, "on_each_pair's_order": {"agree": 15, "disagree": 0}, "mean_difference": 0.823, "mean_absolute_difference_as_percent_of_the_mean_size": 6.8, "mean_absolute_difference_in_changes_between_members_as_percent_of_their_mean_size": 11.7}, "LDA against r²SCAN+rVV10": {"on_each_member's_sign": {"agree": 6, "disagree": 0}, "on_each_pair's_order": {"agree": 15, "disagree": 0}, "mean_difference": 0.547, "mean_absolute_difference_as_percent_of_the_mean_size": 4.5, "mean_absolute_difference_in_changes_between_members_as_percent_of_their_mean_size": 19.6}, "HSE06 against r²SCAN+rVV10": {"on_each_member's_sign": {"agree": 6, "disagree": 0}, "on_each_pair's_order": {"agree": 15, "disagree": 0}, "mean_difference": -0.162, "mean_absolute_difference_as_percent_of_the_mean_size": 1.4, "mean_absolute_difference_in_changes_between_members_as_percent_of_their_mean_size": 10.1}}}, {"quantity": "the wurtzite phase's e33, in C/m²", "methods_and_checks": [{"for": ["AlN", "Al0.75Sc0.25N", "Al0.67Sc0.33N", "Al0.83Sc0.17N"], "about": "DFT, for one domain at 0 K, from structures that the learned potential PET-MAD proposed. Each functional has its own relaxations. Against measurements, the constants e of stress-free cells in r²SCAN+rVV10 had errors of −13 to +24% (14 values) in AlN and its alloys."}, {"for": ["GaN", "Ga0.75Sc0.25N"], "about": "DFT, for one domain at 0 K, from structures that the learned potential PET-MAD proposed. Each functional has its own relaxations. This quantity wasn't checked against measurements in GaN."}], "members": [{"member": "AlN", "r²SCAN+rVV10": 1.71, "r²SCAN": 1.65, "PBEsol": 1.78, "LDA": 1.85, "HSE06": 1.73}, {"member": "GaN", "r²SCAN+rVV10": 1.03, "r²SCAN": 0.97, "PBEsol": 0.98, "LDA": 1.05, "HSE06": 1.02}, {"member": "Al0.75Sc0.25N", "r²SCAN+rVV10": 2.4, "r²SCAN": 2.32, "PBEsol": 2.55, "LDA": 2.68, "HSE06": 2.42}, {"member": "Al0.67Sc0.33N", "r²SCAN+rVV10": 2.66, "r²SCAN": 2.54, "PBEsol": 2.86, "LDA": 3.04, "HSE06": 2.65}, {"member": "Al0.83Sc0.17N", "r²SCAN+rVV10": 2.17, "r²SCAN": 2.1, "PBEsol": 2.28, "LDA": 2.39, "HSE06": 2.19}, {"member": "Ga0.75Sc0.25N", "r²SCAN+rVV10": 1.9, "r²SCAN": 1.79, "PBEsol": 1.88, "LDA": 2.0, "HSE06": 1.82}], "agreement": {"margin": 0.015, "all methods": {"on_each_member's_sign": {"agree": 6, "disagree": 0}, "on_each_pair's_order": {"agree": 15, "disagree": 0}}, "r²SCAN against r²SCAN+rVV10": {"on_each_member's_sign": {"agree": 6, "disagree": 0}, "on_each_pair's_order": {"agree": 15, "disagree": 0}, "mean_difference": -0.0833, "mean_absolute_difference_as_percent_of_the_mean_size": 4.2, "mean_absolute_difference_in_changes_between_members_as_percent_of_their_mean_size": 4.4}, "PBEsol against r²SCAN+rVV10": {"on_each_member's_sign": {"agree": 6, "disagree": 0}, "on_each_pair's_order": {"agree": 15, "disagree": 0}, "mean_difference": 0.0767, "mean_absolute_difference_as_percent_of_the_mean_size": 5.1, "mean_absolute_difference_in_changes_between_members_as_percent_of_their_mean_size": 17.2}, "LDA against r²SCAN+rVV10": {"on_each_member's_sign": {"agree": 6, "disagree": 0}, "on_each_pair's_order": {"agree": 15, "disagree": 0}, "mean_difference": 0.19, "mean_absolute_difference_as_percent_of_the_mean_size": 9.6, "mean_absolute_difference_in_changes_between_members_as_percent_of_their_mean_size": 23.1}, "HSE06 against r²SCAN+rVV10": {"on_each_member's_sign": {"agree": 6, "disagree": 0}, "on_each_pair's_order": {"agree": 15, "disagree": 0}, "mean_difference": -0.00667, "mean_absolute_difference_as_percent_of_the_mean_size": 1.3, "mean_absolute_difference_in_changes_between_members_as_percent_of_their_mean_size": 5.9}}}, {"quantity": "the wurtzite phase's d33 with its plane clamped, in pm/V", "methods_and_checks": [{"for": ["AlN", "Al0.75Sc0.25N", "Al0.67Sc0.33N", "Al0.83Sc0.17N"], "about": "DFT, for one domain at 0 K, from structures that the learned potential PET-MAD proposed. Each functional has its own relaxations. Against measurements, the constants d of stress-free cells in r²SCAN+rVV10 had errors of −22 to +28% (9 values) in AlN and its alloys."}, {"for": ["GaN", "Ga0.75Sc0.25N"], "about": "DFT, for one domain at 0 K, from structures that the learned potential PET-MAD proposed. Each functional has its own relaxations. This quantity wasn't checked against measurements in GaN."}], "members": [{"member": "AlN", "r²SCAN+rVV10": 5.17, "r²SCAN": 5.01, "PBEsol": 5.87, "LDA": 5.84, "HSE06": 5.32}, {"member": "GaN", "r²SCAN+rVV10": 3.03, "r²SCAN": 2.85, "PBEsol": 3.04, "LDA": 3.03, "HSE06": 3.02}, {"member": "Al0.75Sc0.25N", "r²SCAN+rVV10": 10.82, "r²SCAN": 10.37, "PBEsol": 12.83, "LDA": 13.1, "HSE06": 10.99}, {"member": "Al0.67Sc0.33N", "r²SCAN+rVV10": 14.03, "r²SCAN": 13.17, "PBEsol": 17.25, "LDA": 18.19, "HSE06": 14.01}, {"member": "Al0.83Sc0.17N", "r²SCAN+rVV10": 8.69, "r²SCAN": 8.34, "PBEsol": 10.08, "LDA": 10.25, "HSE06": 8.85}, {"member": "Ga0.75Sc0.25N", "r²SCAN+rVV10": 8.36, "r²SCAN": 7.87, "PBEsol": 8.81, "LDA": 8.92, "HSE06": 7.94}], "agreement": {"margin": 0.05, "all methods": {"on_each_member's_sign": {"agree": 6, "disagree": 0}, "on_each_pair's_order": {"agree": 15, "disagree": 0}}, "r²SCAN against r²SCAN+rVV10": {"on_each_member's_sign": {"agree": 6, "disagree": 0}, "on_each_pair's_order": {"agree": 15, "disagree": 0}, "mean_difference": -0.415, "mean_absolute_difference_as_percent_of_the_mean_size": 5.0, "mean_absolute_difference_in_changes_between_members_as_percent_of_their_mean_size": 6.3}, "PBEsol against r²SCAN+rVV10": {"on_each_member's_sign": {"agree": 6, "disagree": 0}, "on_each_pair's_order": {"agree": 15, "disagree": 0}, "mean_difference": 1.3, "mean_absolute_difference_as_percent_of_the_mean_size": 15.5, "mean_absolute_difference_in_changes_between_members_as_percent_of_their_mean_size": 29.6}, "LDA against r²SCAN+rVV10": {"on_each_member's_sign": {"agree": 6, "disagree": 0}, "on_each_pair's_order": {"agree": 15, "disagree": 0}, "mean_difference": 1.54, "mean_absolute_difference_as_percent_of_the_mean_size": 18.4, "mean_absolute_difference_in_changes_between_members_as_percent_of_their_mean_size": 37.1}, "HSE06 against r²SCAN+rVV10": {"on_each_member's_sign": {"agree": 6, "disagree": 0}, "on_each_pair's_order": {"agree": 15, "disagree": 0}, "mean_difference": 0.005, "mean_absolute_difference_as_percent_of_the_mean_size": 1.9, "mean_absolute_difference_in_changes_between_members_as_percent_of_their_mean_size": 5.0}}}, {"quantity": "the wurtzite phase's thickness coupling kt², in %", "methods_and_checks": [{"for": ["AlN", "Al0.75Sc0.25N", "Al0.67Sc0.33N", "Al0.83Sc0.17N"], "about": "DFT, for one domain at 0 K, from structures that the learned potential PET-MAD proposed. Each functional has its own relaxations. Against measurements, the coupling of stress-free cells in r²SCAN+rVV10 had errors of −4 to +94% (7 values) in AlN and its alloys."}, {"for": ["GaN", "Ga0.75Sc0.25N"], "about": "DFT, for one domain at 0 K, from structures that the learned potential PET-MAD proposed. Each functional has its own relaxations. This quantity wasn't checked against measurements in GaN."}], "members": [{"member": "AlN", "r²SCAN+rVV10": 9.1, "r²SCAN": 8.6, "PBEsol": 10.0, "LDA": 10.5, "HSE06": 9.5}, {"member": "GaN", "r²SCAN+rVV10": 3.1, "r²SCAN": 2.7, "PBEsol": 2.8, "LDA": 3.1, "HSE06": 3.1}, {"member": "Al0.75Sc0.25N", "r²SCAN+rVV10": 18.5, "r²SCAN": 17.4, "PBEsol": 21.0, "LDA": 22.5, "HSE06": 18.9}, {"member": "Al0.67Sc0.33N", "r²SCAN+rVV10": 23.5, "r²SCAN": 21.7, "PBEsol": 27.3, "LDA": 29.9, "HSE06": 23.7}, {"member": "Al0.83Sc0.17N", "r²SCAN+rVV10": 15.3, "r²SCAN": 14.3, "PBEsol": 17.0, "LDA": 18.3, "HSE06": 15.7}, {"member": "Ga0.75Sc0.25N", "r²SCAN+rVV10": 11.7, "r²SCAN": 10.6, "PBEsol": 11.6, "LDA": 12.7, "HSE06": 11.1}], "agreement": {"margin": 0.15, "all methods": {"on_each_member's_sign": {"agree": 6, "disagree": 0}, "on_each_pair's_order": {"agree": 15, "disagree": 0}}, "r²SCAN against r²SCAN+rVV10": {"on_each_member's_sign": {"agree": 6, "disagree": 0}, "on_each_pair's_order": {"agree": 15, "disagree": 0}, "mean_difference": -0.983, "mean_absolute_difference_as_percent_of_the_mean_size": 7.3, "mean_absolute_difference_in_changes_between_members_as_percent_of_their_mean_size": 6.7}, "PBEsol against r²SCAN+rVV10": {"on_each_member's_sign": {"agree": 6, "disagree": 0}, "on_each_pair's_order": {"agree": 15, "disagree": 0}, "mean_difference": 1.42, "mean_absolute_difference_as_percent_of_the_mean_size": 11.5, "mean_absolute_difference_in_changes_between_members_as_percent_of_their_mean_size": 21.7}, "LDA against r²SCAN+rVV10": {"on_each_member's_sign": {"agree": 6, "disagree": 0}, "on_each_pair's_order": {"agree": 15, "disagree": 0}, "mean_difference": 2.63, "mean_absolute_difference_as_percent_of_the_mean_size": 19.5, "mean_absolute_difference_in_changes_between_members_as_percent_of_their_mean_size": 31.8}, "HSE06 against r²SCAN+rVV10": {"on_each_member's_sign": {"agree": 6, "disagree": 0}, "on_each_pair's_order": {"agree": 15, "disagree": 0}, "mean_difference": 0.133, "mean_absolute_difference_as_percent_of_the_mean_size": 2.5, "mean_absolute_difference_in_changes_between_members_as_percent_of_their_mean_size": 4.8}}}, {"quantity": "the wurtzite phase's C33, in GPa", "methods_and_checks": [{"for": ["AlN", "Al0.75Sc0.25N", "Al0.67Sc0.33N", "Al0.83Sc0.17N"], "about": "DFT, for one domain at 0 K, from structures that the learned potential PET-MAD proposed. Each functional has its own relaxations. Against measurements, the stiffness of stress-free cells in r²SCAN+rVV10 had errors of −16 to +14% (19 values) in AlN and its alloys."}, {"for": ["GaN", "Ga0.75Sc0.25N"], "about": "DFT, for one domain at 0 K, from structures that the learned potential PET-MAD proposed. Each functional has its own relaxations. Against measurements, the stiffness of stress-free cells in r²SCAN+rVV10 had errors of −2 to +5% (5 values) in GaN."}], "members": [{"member": "AlN", "r²SCAN+rVV10": 330.0, "r²SCAN": 330.0, "PBEsol": 303.0, "LDA": 317.0, "HSE06": 326.0}, {"member": "GaN", "r²SCAN+rVV10": 342.0, "r²SCAN": 339.0, "PBEsol": 324.0, "LDA": 346.0, "HSE06": 339.0}, {"member": "Al0.75Sc0.25N", "r²SCAN+rVV10": 222.0, "r²SCAN": 224.0, "PBEsol": 199.0, "LDA": 204.0, "HSE06": 220.0}, {"member": "Al0.67Sc0.33N", "r²SCAN+rVV10": 189.0, "r²SCAN": 193.0, "PBEsol": 166.0, "LDA": 167.0, "HSE06": 189.0}, {"member": "Al0.83Sc0.17N", "r²SCAN+rVV10": 250.0, "r²SCAN": 251.0, "PBEsol": 226.0, "LDA": 233.0, "HSE06": 247.0}, {"member": "Ga0.75Sc0.25N", "r²SCAN+rVV10": 227.0, "r²SCAN": 228.0, "PBEsol": 214.0, "LDA": 224.0, "HSE06": 230.0}], "agreement": {"margin": 1.5, "all methods": {"on_each_member's_sign": {"agree": 6, "disagree": 0}, "on_each_pair's_order": {"agree": 15, "disagree": 0}}, "r²SCAN against r²SCAN+rVV10": {"on_each_member's_sign": {"agree": 6, "disagree": 0}, "on_each_pair's_order": {"agree": 15, "disagree": 0}, "mean_difference": 0.833, "mean_absolute_difference_as_percent_of_the_mean_size": 0.7, "mean_absolute_difference_in_changes_between_members_as_percent_of_their_mean_size": 3.7}, "PBEsol against r²SCAN+rVV10": {"on_each_member's_sign": {"agree": 6, "disagree": 0}, "on_each_pair's_order": {"agree": 15, "disagree": 0}, "mean_difference": -21.3, "mean_absolute_difference_as_percent_of_the_mean_size": 8.2, "mean_absolute_difference_in_changes_between_members_as_percent_of_their_mean_size": 7.9}, "LDA against r²SCAN+rVV10": {"on_each_member's_sign": {"agree": 6, "disagree": 0}, "on_each_pair's_order": {"agree": 15, "disagree": 0}, "mean_difference": -11.5, "mean_absolute_difference_as_percent_of_the_mean_size": 4.9, "mean_absolute_difference_in_changes_between_members_as_percent_of_their_mean_size": 16.1}, "HSE06 against r²SCAN+rVV10": {"on_each_member's_sign": {"agree": 6, "disagree": 0}, "on_each_pair's_order": {"agree": 15, "disagree": 0}, "mean_difference": -1.5, "mean_absolute_difference_as_percent_of_the_mean_size": 1.0, "mean_absolute_difference_in_changes_between_members_as_percent_of_their_mean_size": 4.0}}}]}